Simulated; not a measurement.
{"formula": "Ho3Rh3Ga8", "space_group": "Immm", "property": "orbital make-up of the electronic states", "method": {"name": "r²SCAN, with Löwdin's projections of the states", "program": "our DFT code", "known_error": "In our tests on 61 crystals, our DFT code and VASP agreed within 0.05 eV on a centre and 1 point on a share nine times in ten, but another choice of orbitals often changes a share by 10 to 60% of itself, and typically moves a centre by 0.1 eV, or by 0.3 for an early metal's d and 0.7 for a metal's p."}, "notes": ["Our DFT code projects the states on free atoms' orbitals, made orthogonal by Löwdin's method, and our own script averages over energy, so counts and shares are approximate.", "A shell's centre is the mean energy of the middle 80% of its filled states, over all its element's atoms, and its marks are the means around their 10% and 90% points. Its count includes its share of the bonds, so a formally empty shell has one too.", "Energies are from the Fermi level, and states are counted down to −12 eV, or −17 for Ho 5d, Ga 4s and Ga 4p. A shell may have gaps between its marks, so its centre is a mean and needn't be a level. Weight in a distant band can pull a mark far out, and the centre too.", "Densities of states are of both spins, and are converged to about 5%, except beside narrow peaks and in dips. Those at the Fermi level are averaged over about 0.1 eV, so beside a steep edge they take in its tail.", "The rest of the states lies in shells that aren't named, such as most elements' outer s, or in no orbital, as between the atoms. Most metals' empty p shells aren't projected on, so their neighbours' counts and shares take in part of that weight.", "The d shell of Ho is wide enough to take in part of the neighbours' states, so its weight in the filled states and at the Fermi level can be too high.", "The remaining notes are on the crystal's structure and ground state.", "Ho is calculated as trivalent, with its 4f electrons held in the core, so their moment and levels are left out. Its PAW file is pslibrary's, regenerated with an added f projector that was set by agreement with VASP."], "structure": {"cell": {"a": 4.152, "b": 9.697, "c": 12.24}, "sites": [["Ho", "2a", 0, 0, 0], ["Ho", "4i", 0, 0, 0.3305], ["Rh", "2d", 0.5, 0, 0.5], ["Rh", "4h", 0, 0.2225, 0.5], ["Ga", "8l", 0, 0.2826, 0.1228], ["Ga", "8l", 0, 0.3699, 0.3296]], "relaxed_in": "r²SCAN", "starting_structure": "a calculated one from the Materials Project"}, "values": {"filled_shells": {"Ho 5d": {"electrons_per_atom": 2.1, "centre_eV": -2.69, "lower_mark_eV": -7.2, "upper_mark_eV": -0.4}, "Rh 4d": {"electrons_per_atom": 8.4, "centre_eV": -2.63, "lower_mark_eV": -4.5, "upper_mark_eV": -1.1}, "Ga 4s": {"electrons_per_atom": 1.0, "centre_eV": -6.99, "lower_mark_eV": -9.7, "upper_mark_eV": -2.6}, "Ga 4p": {"electrons_per_atom": 2.2, "centre_eV": -3.36, "lower_mark_eV": -7.8, "upper_mark_eV": -0.6}}, "states_at_the_fermi_level_per_eV_per_atom": 0.51, "mean_states_per_eV_per_atom_in_ranges_from_the_fermi_level": {"−1.5 to 0 eV": 0.54, "−0.3 to 0 eV": 0.49, "0 to 0.3 eV": 0.42, "0 to 1.5 eV": 0.28}, "shares_at_the_fermi_level_percent": {"Ga 4p": 38, "Rh 4d": 29, "Ho 5d": 24, "Ga 4s": 3, "the rest": 5}, "states_at_the_fermi_level_per_eV_per_atom_of_its_element": {"Ho 5d": 0.58, "Rh 4d": 0.69, "Ga 4s": 0.031, "Ga 4p": 0.34}}, "ground_state": {"method": "r²SCAN", "program": "our DFT code", "energy_above_hull_meV_per_atom": 38, "magnetic_order_without_4f_moments": "none"}, "notes_on_the_results": {"notes": ["Within 1.5 eV of the Fermi level the density of states, per eV and atom and averaged over about 0.1 eV, is highest (0.88) at the lower end of that range. Within 1.5 eV of the Fermi level it is lowest (0.14) at +1.45 eV."]}, "run_times": {"this_property": ["Our DFT code, r²SCAN single point with density of states (14 atoms, 9×9×9 k-mesh, 17×17×17 k-mesh for the density of states): 2.3 min on 16 vCPUs (AMD EPYC)."]}}